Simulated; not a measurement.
{"material": "amorphous Ho₀.₇Al₀.₃O₁.₅ on GaN", "family": "amorphous insulators on GaN and silicon carbide", "design": {"channel": "GaN", "host": "Ho", "guest": "Al", "share": 0.3, "nitrogen": 0}, "what": "one cell of amorphous Ho₀.₇Al₀.₃O₁.₅", "formula": "Al12Ho28O60", "method": "Quenched from the melt with the learned potential PET-MAD, which also gave the vibrations, and relaxed with its cell in r²SCAN (our DFT code). The gap with vibrations is from one snapshot, so its difference from the gap at rest is noisy. A gap is at Γ. It passes over one filled level for every 20 anions, and up to as many empty ones that are spread over fewer than ten atoms. The optical permittivity is from r²SCAN in VASP.", "check_against_measurements": {"summary": "Barriers for holes were compared with 18 photoemission values from three groups, mostly of simple oxides on GaN. A change of insulator within one group's values was 0.63 eV off, against 1.03 eV for predicting no change, but among the metal oxides alone it was hardly better than predicting no change. Barriers for electrons failed the same check (1.6 eV off, no better than no change), and oxynitrides, the interface's own dipole and the other properties are unchecked.", "properties": {"barrier for holes": {"bar": "missed, with an error in a change of 0.63 eV, where 0.5 was allowed and predicting no change gives 1.03", "least_change_taken_as_resolved": "0.65 eV"}}, "failed": {"barrier for electrons": "an error in a change of 1.63 eV, against a bar of 0.50 and 1.60 for predicting no change"}}, "known_limit": "Against 12 measured cases on GaN and SiC, ten of this method's conduction edges were within about 0.8 eV, as often high as low. MgO's was about 3 eV too low, and that of an oxide of Al and Ti 1.5 eV too high. So a change in the barrier for electrons between insulators was no better than predicting none. Where our DFT code holds a lanthanide's 4f shell in the core, it uses pslibrary's PAW files with an added f projector. That projector was set by agreement with VASP, so a repeat in VASP isn't wholly independent.", "caveats": ["The learned potential treated Ho as Y. DFT has Ho with its 4f shell in the core, so the edges leave out any 4f levels.", "By our own rule, a cell is partly crystallised if its cations' strongest Bragg peak is over half a perfect crystal's. Glassy ones have 0.15 to 0.4 of it, and some lie between.", "The hybrid's gaps of these glasses can miss those of real films by about 2 eV either way. Silica's is 9.9 eV against a measured 8.9 (Afanas'ev and Stesmans, 2000), and MgO's barriers on GaN are 2.3 eV for holes and 0.1 for electrons, against a measured 1.2 and 2.8 (Supardan and colleagues, 2019)."], "quench_ps": 13.8, "partly_crystallised": false, "density_g_cm3": 7.224, "optical_permittivity_zz": 3.487, "gap_ev": {"r2scan": 4.176, "hse06": 5.189, "dielectric_dependent_pbe0": 6.264, "dielectric_dependent_pbe0_with_vibrations": 5.994}, "cations": {"Al": {"anions_around": 4.083, "median_bond_angstrom": 1.762}, "Ho": {"anions_around": 6.607, "median_bond_angstrom": 2.295}}, "largest_force_left_ev_angstrom": 0.018, "structure_from_learned_potential": {"lattice_angstrom": [[11.155, 0.0, 0.0], [0.0, 11.155, 0.0], [0.0, 0.0, 11.155]], "sites_fractional": [["O", 0.1958, 0.2834, 0.7398], ["Ho", 0.0854, 0.0974, 0.8166], ["O", 0.3839, 0.815, 0.9137], ["O", 0.8951, 0.6505, 0.1966], ["Ho", 0.6821, 0.2862, 0.2116], ["Ho", 0.1036, 0.4614, 0.6952], ["O", 0.5741, 0.2921, 0.664], ["Ho", 0.7804, 0.32, 0.7588], ["O", 0.1604, 0.8971, 0.8509], ["O", 0.9719, 0.7813, 0.0075], ["Al", 0.9646, 0.2881, 0.0399], ["O", 0.001, 0.5982, 0.559], ["Ho", 0.3192, 0.6579, 0.4787], ["O", 0.4997, 0.5825, 0.5389], ["O", 0.498, 0.235, 0.1248], ["Al", 0.0752, 0.5417, 0.422], ["Al", 0.0129, 0.8437, 0.8704], ["Ho", 0.0975, 0.1218, 0.2074], ["O", 0.695, 0.2026, 0.893], ["Ho", 0.5185, 0.17, 0.8182], ["O", 0.3967, 0.5968, 0.8483], ["O", 0.4377, 0.3369, 0.8879], ["Ho", 0.8776, 0.75, 0.3779], ["Al", 0.4836, 0.3679, 0.0373], ["O", 0.4421, 0.0131, 0.2087], ["O", 0.9266, 0.9714, 0.8273], ["O", 0.8254, 0.1693, 0.6239], ["O", 0.4797, 0.0506, 0.4835], ["O", 0.2307, 0.5176, 0.3804], ["Ho", 0.2421, 0.3297, 0.9306], ["Ho", 0.9898, 0.5766, 0.9563], ["O", 0.0064, 0.4524, 0.3066], ["Al", 0.168, 0.2792, 0.4275], ["O", 0.5835, 0.6841, 0.0024], ["O", 0.7577, 0.4475, 0.2928], ["O", 0.0538, 0.1658, 0.4038], ["O", 0.0754, 0.6984, 0.3632], ["O", 0.4326, 0.795, 0.3845], ["O", 0.3593, 0.4513, 0.0863], ["Ho", 0.1027, 0.9654, 0.4703], ["Ho", 0.3792, 0.6546, 0.0334], ["Al", 0.5349, 0.0783, 0.1011], ["Al", 0.6568, 0.5524, 0.9418], ["O", 0.7212, 0.9537, 0.4794], ["O", 0.1319, 0.0773, 0.6287], ["O", 0.7389, 0.8282, 0.2583], ["Ho", 0.6388, 0.164, 0.5248], ["O", 0.6228, 0.4365, 0.0474], ["Ho", 0.7935, 0.0096, 0.2979], ["Ho", 0.4596, 0.4765, 0.7168], ["O", 0.2492, 0.9904, 0.3426], ["O", 0.9456, 0.2236, 0.8965], ["O", 0.6485, 0.5043, 0.7884], ["O", 0.798, 0.62, 0.9305], ["O", 0.3071, 0.8068, 0.1596], ["O", 0.9743, 0.9318, 0.3108], ["O", 0.3669, 0.087, 0.708], ["Ho", 0.595, 0.7871, 0.5088], ["Al", 0.0447, 0.7409, 0.6127], ["O", 0.0809, 0.3825, 0.5098], ["O", 0.5997, 0.0196, 0.7002], ["O", 0.7017, 0.7857, 0.6997], ["Al", 0.4572, 0.9898, 0.6262], ["O", 0.2677, 0.5702, 0.6496], ["O", 0.6849, 0.0874, 0.1448], ["Ho", 0.5723, 0.8461, 0.8536], ["O", 0.783, 0.4156, 0.571], ["Al", 0.8854, 0.4969, 0.2167], ["Ho", 0.2874, 0.7477, 0.7579], ["O", 0.2959, 0.2363, 0.5067], ["Ho", 0.3995, 0.1693, 0.3425], ["O", 0.1423, 0.4847, 0.8812], ["O", 0.1567, 0.6149, 0.092], ["O", 0.0106, 0.7177, 0.7682], ["Ho", 0.8101, 0.0767, 0.9753], ["O", 0.2349, 0.2661, 0.284], ["O", 0.1882, 0.796, 0.5793], ["Ho", 0.8028, 0.9559, 0.6598], ["O", 0.5567, 0.2938, 0.3745], ["Ho", 0.6446, 0.4747, 0.4532], ["O", 0.9179, 0.4663, 0.7751], ["O", 0.4424, 0.8346, 0.6537], ["O", 0.1136, 0.3021, 0.0853], ["O", 0.2314, 0.1355, 0.9375], ["O", 0.492, 0.0281, 0.9602], ["Ho", 0.2918, 0.9621, 0.9997], ["Ho", 0.0958, 0.7843, 0.1756], ["Ho", 0.9041, 0.2861, 0.4745], ["Al", 0.3633, 0.8934, 0.2814], ["O", 0.1257, 0.969, 0.1027], ["Al", 0.2557, 0.1744, 0.6423], ["O", 0.9468, 0.8515, 0.5589], ["O", 0.9015, 0.4272, 0.0748], ["O", 0.7214, 0.9054, 0.9592], ["O", 0.738, 0.6537, 0.4849], ["Ho", 0.804, 0.6057, 0.6899], ["Ho", 0.7683, 0.7583, 0.076], ["O", 0.9111, 0.1695, 0.1341], ["Ho", 0.1938, 0.4521, 0.1979], ["O", 0.7713, 0.1936, 0.3691]]}, "structure_after_r2scan": {"lattice_angstrom": [[11.198, -0.053, 0.191], [-0.053, 10.902, 0.166], [0.191, 0.166, 11.118]], "sites_fractional": [["O", 0.2015, 0.2834, 0.7424], ["Ho", 0.0901, 0.0995, 0.8213], ["O", 0.3822, 0.8136, 0.9094], ["O", 0.8971, 0.6567, 0.1986], ["Ho", 0.6724, 0.2982, 0.2118], ["Ho", 0.1009, 0.4568, 0.6974], ["O", 0.5769, 0.2969, 0.6561], ["Ho", 0.7765, 0.3228, 0.7503], ["O", 0.1626, 0.8984, 0.8535], ["O", 0.9667, 0.7811, 0.0062], ["Al", 0.9669, 0.2826, 0.0471], ["O", 0.0032, 0.5943, 0.5658], ["Ho", 0.3215, 0.6529, 0.4812], ["O", 0.4994, 0.5824, 0.5403], ["O", 0.4919, 0.2337, 0.1331], ["Al", 0.0708, 0.5433, 0.4238], ["Al", 0.014, 0.8442, 0.8678], ["Ho", 0.1029, 0.1138, 0.2111], ["O", 0.6948, 0.1966, 0.8833], ["Ho", 0.5199, 0.1688, 0.8144], ["O", 0.3903, 0.5912, 0.8516], ["O", 0.4393, 0.3338, 0.8881], ["Ho", 0.8748, 0.7639, 0.377], ["Al", 0.4784, 0.3644, 0.0373], ["O", 0.4514, 0.0077, 0.2145], ["O", 0.9294, 0.9732, 0.8223], ["O", 0.8219, 0.1705, 0.6201], ["O", 0.4828, 0.0464, 0.4833], ["O", 0.2259, 0.5234, 0.3764], ["Ho", 0.2428, 0.3336, 0.9323], ["Ho", 0.9837, 0.5741, 0.9539], ["O", 0.9944, 0.4499, 0.3173], ["Al", 0.171, 0.2747, 0.4304], ["O", 0.5791, 0.6843, 0.9985], ["O", 0.7414, 0.464, 0.2881], ["O", 0.0544, 0.1635, 0.4071], ["O", 0.0651, 0.7013, 0.3629], ["O", 0.4355, 0.7913, 0.3849], ["O", 0.354, 0.4483, 0.0856], ["Ho", 0.1042, 0.9665, 0.473], ["Ho", 0.3757, 0.6545, 0.0347], ["Al", 0.5383, 0.0785, 0.1012], ["Al", 0.6545, 0.5529, 0.9377], ["O", 0.7302, 0.9552, 0.4754], ["O", 0.1351, 0.0772, 0.6311], ["O", 0.7505, 0.8443, 0.2481], ["Ho", 0.6403, 0.161, 0.5188], ["O", 0.618, 0.4329, 0.0447], ["Ho", 0.8061, 0.0265, 0.2862], ["Ho", 0.4586, 0.4769, 0.718], ["O", 0.2514, 0.9911, 0.3414], ["O", 0.9508, 0.223, 0.9024], ["O", 0.6475, 0.5075, 0.784], ["O", 0.796, 0.6182, 0.9325], ["O", 0.307, 0.8034, 0.1612], ["O", 0.9809, 0.9422, 0.3138], ["O", 0.3678, 0.085, 0.7128], ["Ho", 0.594, 0.7917, 0.5097], ["Al", 0.0478, 0.7389, 0.6137], ["O", 0.084, 0.3789, 0.5132], ["O", 0.5979, 0.0178, 0.6968], ["O", 0.6999, 0.7854, 0.6997], ["Al", 0.4556, 0.9873, 0.6285], ["O", 0.2695, 0.5643, 0.654], ["O", 0.6874, 0.1005, 0.139], ["Ho", 0.5722, 0.8452, 0.8535], ["O", 0.7897, 0.4225, 0.5674], ["Al", 0.8808, 0.5005, 0.2225], ["Ho", 0.2848, 0.7437, 0.7601], ["O", 0.3004, 0.235, 0.5043], ["Ho", 0.4011, 0.166, 0.3394], ["O", 0.1333, 0.4802, 0.8814], ["O", 0.156, 0.6138, 0.0867], ["O", 0.0188, 0.7148, 0.7715], ["Ho", 0.8112, 0.0776, 0.972], ["O", 0.2374, 0.2656, 0.2844], ["O", 0.1917, 0.7938, 0.5761], ["Ho", 0.8039, 0.9577, 0.6591], ["O", 0.5555, 0.2933, 0.3756], ["Ho", 0.6438, 0.4735, 0.4597], ["O", 0.913, 0.4654, 0.7767], ["O", 0.441, 0.8283, 0.6545], ["O", 0.1133, 0.3008, 0.0911], ["O", 0.2312, 0.1378, 0.9426], ["O", 0.4922, 0.0284, 0.9628], ["Ho", 0.2923, 0.9605, 0.9977], ["Ho", 0.0898, 0.7782, 0.1723], ["Ho", 0.9076, 0.2893, 0.4714], ["Al", 0.3634, 0.8883, 0.2813], ["O", 0.1281, 0.9629, 0.1031], ["Al", 0.2603, 0.1741, 0.6435], ["O", 0.9474, 0.8496, 0.5628], ["O", 0.899, 0.4215, 0.0853], ["O", 0.7199, 0.9059, 0.9539], ["O", 0.7365, 0.6583, 0.4859], ["Ho", 0.8055, 0.6078, 0.6824], ["Ho", 0.767, 0.7582, 0.0741], ["O", 0.9185, 0.1515, 0.1372], ["Ho", 0.1887, 0.45, 0.1986], ["O", 0.7732, 0.207, 0.3646]]}, "run_times": ["r²SCAN and HSE06 on the channel's crystal in our DFT code (4 atoms): 11 s on 16 vCPUs (Intel Xeon).", "melt, quench and vibrations of the glass with PET-MAD, 6 runs (100 atoms): 816 to 1,020 s each on 4 vCPUs (Intel Xeon).", "r²SCAN relaxation of the glass in our DFT code, 6 runs (100 atoms): 86 to 405 s each on 16 vCPUs (AMD EPYC).", "levels of the glass in our DFT code, once with HSE06 and twice with dielectric-dependent PBE0, 6 runs (100 atoms): 172 to 600 s each on 16 vCPUs (AMD EPYC, Intel Xeon).", "melt and quench of the insulator on the channel with PET-MAD, 10 runs (287 atoms): 659 to 1,986 s each on 16 vCPUs (AMD EPYC, Intel Xeon).", "r²SCAN relaxation of the stack in our DFT code, 10 runs (377 atoms): 459 to 1,254 s each on 16 vCPUs (AMD EPYC, Intel Xeon)."]}